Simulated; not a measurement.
{"formula": "Pd2Pt3Zn2", "space_group": "C2/m", "property": "relaxed structure and formation energy", "method": {"name": "r²SCAN", "program": "our DFT code", "known_error": "On alloys and other crystals with few anions or none in our tests, it missed measured formation enthalpies by 0.05 eV per atom and volumes by 1.5% on average. Its competing phases and elements may have used any of our builds. Put on one zero, their energies agreed within 0.13 meV per atom in nine of ten, but about one magnetic run in fifty ended in another state."}, "notes": ["A learned potential took the relaxation's first steps, and DFT finished it. No distortion of lower symmetry was looked for, except any that an order of spins or orbitals brings, so the crystal may be unstable against one.", "The values with spin–orbit coupling rest on a further run, with no atom moved. All the others leave it out. In our tests on six compounds, our DFT code and VASP differed by 0.01 eV per atom on average in the coupling's effect on the formation energy.", "The hull is built from a list of measured and predicted phases of these elements, in the same method. Most of those were relaxed by a learned potential and then loosely by DFT, which in a few left the potential's cell as it was.", "In our tests the cohesive energies of 22 transition metals missed by 0.4 eV per atom on average, and a compound carries its elements' errors in proportion.", "The states at the Fermi level are averaged over about 0.1 eV.", "A label such as Pt1 counts that element's sites, in the structure's order.", "The formation energy is relative to fcc Pd (ferromagnetic in r²SCAN, unlike the real metal; the moments lower that metal by about 10 meV per Pd atom), fcc Pt and hcp Zn.", "Our list of phases has no other structure of this formula, so none was compared."], "values": {"formation_energy_eV_per_atom": -0.365, "energy_above_hull_meV_per_atom": 49, "cohesive_energy_eV_per_atom": 4.39, "band_gap_eV": 0.0, "states_at_fermi_level_per_eV_per_atom": 0.51, "unenhanced_sommerfeld_coefficient_mJ_per_K2_per_mol_of_atoms": 1.2, "density_g_per_cm3": 15.13, "volume_Å3_per_atom": 14.57, "magnetic_order": "none", "formation_energy_with_spin_orbit_eV_per_atom": -0.351, "band_gap_with_spin_orbit_eV": 0.0, "states_at_fermi_level_with_spin_orbit_per_eV_per_atom": 0.49, "dimensions_of_bonding": 3, "is_polar": false, "nearest_neighbours_Å": {"Pt–Zn": 2.64, "Pd–Zn": 2.66}, "neighbours": {"Pd": "5 Zn (1 at 2.66, 2 at 2.67 and 2 at 2.78 Å), 1 Pd at 2.68 Å and 6 Pt at 2.74 to 2.83 Å [cuboctahedron]", "Pt1": "2 Zn at 2.68 Å, 6 Pt (4 at 2.78 and 2 at 2.80 Å) and 4 Pd at 2.78 Å [cuboctahedron]", "Pt2": "3 Zn (2 at 2.64 and 1 at 2.72 Å), 4 Pd (2 at 2.74, 1 at 2.77 and 1 at 2.83 Å) and 5 Pt (2 at 2.78, 1 at 2.80 and 2 at 2.85 Å) [cuboctahedron]", "Zn": "4 Pt (2 at 2.64, 1 at 2.68 and 1 at 2.72 Å), 5 Pd (1 at 2.66, 2 at 2.67 and 2 at 2.78 Å) and 3 Zn (1 at 2.70 and 2 at 2.84 Å) [cuboctahedron]"}, "lowest_mixture_of_other_formulas": [{"formula": "Pt3Zn", "space_group": "Pm-3m", "share_of_atoms": 0.571, "formation_energy_eV_per_atom": -0.364, "structure_is_from": "the Materials Project"}, {"formula": "Pd2Zn", "space_group": "Pnma", "share_of_atoms": 0.429, "formation_energy_eV_per_atom": -0.48, "structure_is_from": "the Materials Project"}], "energy_above_that_mixture_meV_per_atom": 49}, "structure": {"cell": {"a": 8.76, "b": 3.904, "c": 6.001, "beta": 96.46}, "sites": [["Pd", "4i", 0.4199, 0, 0.296], ["Pt", "2a", 0, 0, 0], ["Pt", "4i", 0.2888, 0, 0.8431], ["Zn", "4i", 0.1387, 0, 0.4218]], "relaxed_in": "r²SCAN", "before_relaxation": {"source": "a calculated one from the Alexandria database", "space_group": "C2/m", "cell": {"a": 8.853, "b": 3.937, "c": 6.063, "beta": 96.12}, "sites": [["Pd", "4i", 0.4202, 0, 0.2952], ["Pt", "2a", 0, 0, 0], ["Pt", "4i", 0.2884, 0, 0.8447], ["Zn", "4i", 0.1385, 0, 0.4217]]}}, "notes_on_the_results": {"notes": ["No lower state came from starting with parallel or opposed spins."]}, "run_times": {"relaxation_and_ground_state": ["The learned potential PET-MAD, first guess at the structure, which DFT may not use (7 atoms): 13 s on 4 vCPUs (AMD EPYC).", "Our DFT code, r²SCAN single point, 7 runs (7 atoms): from 12 s (320 k-points, light settings) to 28 s (320 k-points, spin-polarised, light settings) on 4 vCPUs (AMD EPYC), summing to 2.3 min.", "Our DFT code, r²SCAN single point, 4 runs: from 7 s (7 atoms, 972 k-points) to 20 s (14 atoms, 160 k-points, spin-polarised, light settings) on 16 vCPUs, summing to 51 s.", "Our DFT code, r²SCAN relaxation, 2 runs (7 atoms): 12 s (400 k-points, 6 steps) and 15 s (972 k-points, 5 steps) on 16 vCPUs (AMD EPYC).", "Our DFT code, r²SCAN single point with band energies (7 atoms, 480 k-points, bands at 543 k-points): 13 s on 16 vCPUs (AMD EPYC).", "Our DFT code, r²SCAN single point with density of states (7 atoms, 240 k-points, 1,920-point k-mesh for the density of states): 12 s on 16 vCPUs (AMD EPYC).", "Our DFT code, r²SCAN+SOC single point with density of states (7 atoms, 240 k-points, 1,920-point k-mesh for the density of states): 34 s on 16 vCPUs (AMD EPYC).", "Together these used 47 vCPU-minutes."]}}